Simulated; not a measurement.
{"formula": "GdH2Cl", "space_group": "R-3m", "property": "orbital make-up of the electronic states", "method": {"name": "r²SCAN+rVV10, with Löwdin's projections of the states", "program": "our DFT code", "known_error": "In our tests on 61 crystals, our DFT code and VASP agreed within 0.05 eV on a centre and 1 point on a share nine times in ten, but another choice of orbitals often changes a share by 10 to 60% of itself, and typically moves a centre by 0.1 eV, or by 0.3 for an early metal's d and 0.7 for a metal's p."}, "notes": ["Our DFT code projects the states on free atoms' orbitals, made orthogonal by Löwdin's method, and our own script averages over energy, so counts and shares are approximate.", "A shell's centre is the mean energy of the middle 80% of its filled states, over all its element's atoms, and its marks are the means around their 10% and 90% points. Its count includes its share of the bonds, so a formally empty shell has one too.", "r²SCAN puts Gd's filled 4f states about 3 eV too high, and its empty ones too low.", "Energies are from the valence-band top, and states are counted down to −12 eV, or −17 for Gd 5d and Cl 3p. A shell may have gaps between its marks, so its centre is a mean and needn't be a level. Weight in a distant band can pull a mark far out, and the centre too.", "The shares of the highest filled and the lowest empty state are means over any states that are degenerate with them. Those within 0.3 eV can differ, since a flatter band nearby can outweigh that state.", "The rest of the states lies in shells that aren't named, such as most elements' outer s, or in no orbital, as between the atoms. Most metals' empty p shells aren't projected on, so their neighbours' counts and shares take in part of that weight.", "The d shell of Gd is wide enough to take in part of the neighbours' states, so its weight in the filled states can be too high.", "These states are calculated without spin–orbit coupling, which would split Gd 4f.", "The remaining notes are on the crystal's structure and ground state.", "The gap in r²SCAN+rVV10 is typically 20 to 30% too narrow, by our tests.", "r²SCAN+rVV10 can choose the wrong magnetic order, or give one to a crystal that really has none."], "values": {"filled_shells": {"Gd 5d": {"electrons_per_atom": 1.9, "centre_eV": null, "lower_mark_eV": null, "upper_mark_eV": -2.3}, "Gd 4f": {"electrons_per_atom": 7.1, "centre_eV": -4.76, "lower_mark_eV": -4.9, "upper_mark_eV": -4.5}, "H 1s": {"electrons_per_atom": 1.2, "centre_eV": -3.6, "lower_mark_eV": -5.8, "upper_mark_eV": -2.1}, "Cl 3p": {"electrons_per_atom": 5.3, "centre_eV": -3.94, "lower_mark_eV": -5.1, "upper_mark_eV": -3.0}}, "shares_within_0.3_eV_of_the_valence_band_top_percent": {"H 1s": 69, "Gd 4f": 16, "Gd 5d": 9, "Cl 3p": 1, "the rest": 4}, "shares_within_0.3_eV_of_the_conduction_band_bottom_percent": {"Gd 4f": 66, "Gd 5d": 28, "Cl 3p": 3, "H 1s": 1, "the rest": 3}, "shares_of_the_highest_filled_state_percent": {"H 1s": 73, "Gd 4f": 19, "Gd 5d": 2, "the rest": 5}, "shares_of_the_lowest_empty_state_percent": {"Gd 4f": 50, "Gd 5d": 42, "Cl 3p": 4, "the rest": 4}}, "structure": {"cell": {"a": 3.743, "c": 29.326}, "sites": [["Gd", "6c", 0, 0, 0.1109], ["H", "6c", 0, 0, 0.1874], ["H", "6c", 0, 0, 0.4522], ["Cl", "6c", 0, 0, 0.2829]], "relaxed_in": "r²SCAN+rVV10", "starting_structure": "a calculated one, made by putting other elements into a structure from the Materials Project or the Crystallography Open Database and relaxing it with the learned potential PET-OMat"}, "ground_state": {"method": "r²SCAN+rVV10", "program": "our DFT code", "energy_above_hull_meV_per_atom": 0, "magnetic_order": "antiferromagnetic"}, "notes_on_the_results": {"notes": ["Part of Gd 5d lies far down, among the s bands, which pull its lower mark down to −8.1 eV, and can pull its centre too, which comes out at −3.79 eV, so neither is given as a value."]}, "run_times": {"this_property": ["Our DFT code, r²SCAN+rVV10 single point with density of states (16 atoms, 84 k-points, 810-point k-mesh for the density of states, spin-polarised): 21 s on 16 vCPUs (AMD EPYC)."]}}